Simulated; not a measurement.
{"formula": "Hf3RhC", "space_group": "Cmcm", "property": "Bader charges", "method": {"name": "r²SCAN, with Bader's analysis of the density", "program": "our DFT code", "known_error": "In our tests on over 100 crystals, our DFT code's and VASP's mean charges of an element differed by 0.01 e in the median, and by about 0.3 e at most, in perchlorates, where our DFT code's match a calculation with all the electrons."}, "notes": ["Sites are numbered by element in the order of the structure's list, and are given only where an element's atoms differ by 0.05 e or more.", "A Bader charge is not an oxidation state: in a salt it's usually smaller, and in an alloy it also counts how the atoms share the space.", "Our own script averages the atoms' charges, and gives any maximum of the density on a bond between two like atoms of a non-metal or metalloid to those atoms.", "Electrons between the atoms, as in an electride, count as an atom's unless the density has a maximum there.", "The values leave out spin–orbit coupling."], "structure": {"cell": {"a": 3.263, "b": 11.611, "c": 8.81}, "sites": [["Hf", "4c", 0, 0.058, 0.25], ["Hf", "8f", 0, 0.3711, 0.0603], ["Rh", "4c", 0, 0.7461, 0.25], ["C", "4a", 0, 0, 0]], "relaxed_in": "r²SCAN", "starting_structure": "a calculated one from the Open Quantum Materials Database"}, "values": {"mean_charges_e": {"Hf": 1.49, "Rh": -2.21, "C": -2.26}, "charges_of_unlike_sites_e": {"Hf1": 1.35, "Hf2": 1.55}, "mean_basin_volumes_Å3": {"Hf": 14.6, "Rh": 25.6, "C": 14.1}}, "ground_state": {"method": "r²SCAN", "program": "our DFT code", "energy_above_hull_meV_per_atom": 34, "magnetic_order": "none"}, "run_times": {"this_property": ["Our DFT code, r²SCAN single point with Bader charges (10 atoms, 600 k-points): 70 s on 4 vCPUs (Intel Xeon)."]}}